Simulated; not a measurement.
{"formula": "Cs3LiI4", "space_group": "Cmcm", "property": "orbital make-up of the electronic states", "method": {"name": "r²SCAN+rVV10, with Löwdin's projections of the states", "program": "our DFT code", "known_error": "In our tests on 61 crystals, our DFT code and VASP agreed within 0.05 eV on a centre and 1 point on a share nine times in ten, but another choice of orbitals often changes a share by 10 to 60% of itself, and typically moves a centre by 0.1 eV, or by 0.3 for an early metal's d and 0.7 for a metal's p."}, "notes": ["Our DFT code projects the states on free atoms' orbitals, made orthogonal by Löwdin's method, and our own script averages over energy, so counts and shares are approximate.", "A shell's centre is the mean energy of the middle 80% of its filled states, over all its element's atoms, and its marks are the means around their 10% and 90% points. Its count includes its share of the bonds, so a formally empty shell has one too.", "Energies are from the valence-band top, and states are counted down to −17 eV. A shell may have gaps between its marks, so its centre is a mean and needn't be a level. Weight in a distant band can pull a mark far out, and the centre too.", "The shares of the highest filled and the lowest empty state are means over any states that are degenerate with them. Those within 0.3 eV can differ, since a flatter band nearby can outweigh that state.", "The empty d shell of Cs isn't projected on, so the other atoms' shares take in part of that weight.", "These states are calculated without spin–orbit coupling, which would split Cs 5p and I 5p.", "The remaining notes are on the crystal's structure and ground state.", "The gap of a halide in r²SCAN+rVV10 is typically 25 to 35% too narrow, by our tests.", "With spin–orbit coupling a gap in r²SCAN+rVV10 is usually too narrow, so it needn't be nearer the real one than the gap without."], "caution": "Some of these results are doubtful; see the notes after them.", "values": {"filled_shells": {"Cs 5p": {"electrons_per_atom": 6.0, "centre_eV": -7.02, "lower_mark_eV": -7.2, "upper_mark_eV": -6.9}, "I 5p": {"electrons_per_atom": 5.7, "centre_eV": -0.59, "lower_mark_eV": -1.2, "upper_mark_eV": -0.2}}, "shares_within_0.3_eV_of_the_valence_band_top_percent": {"I 5p": 98, "the rest": 2}, "shares_within_0.3_eV_of_the_conduction_band_bottom_percent": {"I 5p": 2, "the rest": 98}, "shares_of_the_highest_filled_state_percent": {"I 5p": 98, "the rest": 2}, "shares_of_the_lowest_empty_state_percent": {"the rest": 100}}, "structure": {"cell": {"a": 5.166, "b": 33.644, "c": 9.041}, "sites": [["Cs", "4a", 0, 0, 0], ["Cs", "4c", 0, 0.1303, 0.25], ["Cs", "4c", 0, 0.7723, 0.25], ["Li", "4c", 0, 0.3701, 0.25], ["I", "4c", 0, 0.547, 0.25], ["I", "4c", 0, 0.9058, 0.25], ["I", "8f", 0, 0.3191, 0.0019]], "relaxed_in": "r²SCAN+rVV10", "starting_structure": "a calculated one from the Materials Project"}, "ground_state": {"method": "r²SCAN+rVV10", "program": "our DFT code", "energy_above_hull_meV_per_atom": 39, "magnetic_order": "none"}, "notes_on_the_results": {"notes": ["The highest energy at which Cs 5p holds most of the states is −6.84 eV, and the next band begins 5.20 eV above that.", "The rest of the states lies in shells that aren't named, such as most elements' outer s, or in no orbital, as between the atoms. At the conduction-band bottom it is so large that the named shells are a poor description. Most metals' empty p shells aren't projected on, so their neighbours' counts and shares take in part of that weight.", "The remaining notes are on the crystal's structure and ground state.", "The crystal's relaxation began in space group P2_1/m with 16 atoms in the primitive cell, and ended within 0.03 Å of the higher symmetry of space group Cmcm."]}, "run_times": {"this_property": ["Our DFT code, r²SCAN+rVV10 single point with density of states (16 atoms, 45 k-points, 264-point k-mesh for the density of states): 36 s on 16 vCPUs (AMD EPYC)."]}}